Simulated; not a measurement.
{"material": "amorphous La₆₉Zr₃₁ oxide", "nominal_atomic_percent": {"La": 25.99, "O": 62.34, "Zr": 11.68}, "how_its_cells_were_made": "The learned potential PET-MAD-S 1.6 cooled 6 melts of about 100 atoms (starting temperature 4000 to 4400 K) at 88 to 97 K/ps, with its pressure corrected to DFT's, to 45% of their starting temperature, and then to 300 K in a few ps. VASP, in r²SCAN+rVV10 without spin, then relaxed each glass's atoms and volume at 0 K. Springs kept the hot anions from pairing. So fast a quench leaves more disorder than a real glass has, and the composition may really crystallise or unmix.", "cell": "Number 6 of 6. One cell's values scatter about the glass's.", "atoms_in_the_cell": {"La": 26, "O": 61, "Zr": 11}, "structure": {"method": "A learned potential's quench, last relaxed in r²SCAN+rVV10 by our DFT code.", "cubic_cell_side_angstrom": 11.574, "positions_angstrom": {"La": [[8.23, 6.27, 1.77], [4.25, 5.25, 6.31], [4.68, 0.83, 6.59], [7.07, 6.1, 10.0], [2.71, 6.77, 3.26], [2.39, 2.7, 8.7], [10.75, 8.4, 3.52], [5.38, 1.58, 10.77], [10.45, 8.06, 10.7], [2.25, 1.84, 0.69], [10.46, 4.03, 9.62], [2.83, 6.28, 10.19], [8.49, 2.92, 0.51], [6.1, 8.64, 7.54], [0.4, 11.37, 6.81], [3.2, 10.28, 9.48], [5.3, 11.49, 2.58], [11.15, 0.28, 10.57], [7.0, 2.86, 3.89], [0.26, 5.08, 0.97], [4.58, 4.49, 1.33], [0.61, 6.13, 7.4], [8.4, 11.09, 5.01], [2.14, 2.69, 4.47], [8.1, 5.9, 6.0], [9.94, 2.97, 6.44]], "O": [[2.09, 6.83, 5.67], [7.24, 1.1, 1.26], [5.83, 10.03, 0.61], [10.55, 5.51, 5.91], [9.45, 1.8, 9.7], [9.04, 1.43, 3.68], [10.09, 1.15, 1.11], [4.19, 0.77, 9.03], [1.15, 11.52, 1.97], [10.01, 10.59, 8.83], [3.14, 8.39, 11.53], [2.69, 5.11, 8.15], [3.54, 9.91, 2.54], [7.42, 10.35, 3.01], [3.55, 4.59, 3.99], [1.27, 8.84, 2.72], [10.17, 10.7, 3.03], [0.51, 2.74, 10.78], [8.59, 4.42, 7.91], [1.27, 0.24, 8.95], [9.8, 0.73, 6.75], [0.62, 0.56, 4.51], [3.03, 11.3, 0.01], [2.34, 8.15, 8.32], [6.26, 0.78, 4.73], [11.32, 3.07, 4.54], [4.99, 6.19, 11.15], [2.47, 5.59, 1.11], [4.48, 2.06, 1.61], [3.58, 3.29, 10.82], [6.68, 3.46, 10.0], [3.42, 0.63, 4.14], [5.41, 8.82, 9.8], [7.29, 1.81, 7.38], [0.91, 2.69, 2.32], [7.67, 10.5, 7.29], [7.09, 11.54, 9.89], [4.17, 10.1, 7.18], [6.34, 4.19, 5.76], [4.67, 7.59, 5.98], [8.98, 5.26, 11.12], [8.11, 8.36, 9.29], [1.78, 9.82, 5.49], [10.4, 9.61, 5.9], [0.18, 3.69, 7.81], [6.93, 4.2, 1.78], [6.14, 5.86, 7.89], [8.04, 8.13, 6.34], [0.46, 5.98, 3.21], [8.73, 4.01, 4.7], [9.18, 6.62, 3.82], [4.66, 3.12, 7.58], [7.15, 7.75, 0.24], [9.0, 10.08, 0.07], [0.41, 5.99, 10.31], [9.85, 4.27, 2.07], [10.35, 7.29, 1.28], [4.95, 6.94, 2.24], [10.58, 7.6, 8.3], [0.54, 9.66, 11.14], [2.39, 1.67, 6.56]], "Zr": [[8.44, 0.47, 8.43], [2.06, 10.81, 3.74], [1.98, 9.78, 0.96], [5.08, 8.05, 0.63], [8.67, 11.21, 1.71], [9.41, 9.01, 7.55], [2.95, 8.51, 6.48], [11.01, 1.32, 3.02], [7.16, 9.66, 10.68], [6.59, 3.59, 7.93], [10.5, 4.89, 3.96]]}}, "density": {"method": "The volume that VASP's r²SCAN+rVV10 gave after the learned potential's quench.", "known_error": "It was 4% from the measured density (root mean square) in 45 oxide glasses and dense films.", "g_per_cm3": 5.99}, "thermal_conductivity": {"method": "Calculated by the harmonic theory of Allen and Feldman, in r²SCAN+rVV10 without spin, by our plane-wave PAW DFT code. That relaxed the cell's atoms again at its volume, to 0.003 eV/Å, and found its force constants by perturbation theory, at 500 eV and Γ. They were interpolated to 4×4×4 wavevectors, with the long-ranged forces of the Born charges. A mode's diffusivity sums its couplings to the others by the heat flux, and we gave that sum's delta function a Gaussian's standard deviation of 0.89 meV, which is four spacings of the lower half of the modes. The modes have Bose–Einstein statistics, and the structure is frozen at every temperature. Anharmonicity, the long free paths of sound waves, any electrons' heat and a film's interfaces are left out.", "known_error": "It usually reads low, and it failed its check on films. For about 55 bulk oxide glasses at room temperature, it gave a median 0.8 of the measured value, and 0.65 to 1.1 for eight in ten. About a quarter of those were measured as diffusivities, which we multiplied by our own heat capacities. For 19 oxide and nitride films the median was 0.8 too, but that range was 0.5 to 1.6, and it predicted the changes between one laboratory's films no better than assuming none. In–Zn and In–Ga–Zn oxides read 0.45 to 0.75, and no oxide of Hf or Zr could be checked. Other temperatures are nearly unchecked, and the cold values can be much lower still, as Si₃N₄'s was at 100 K.", "at_300_k_w_per_m_k": 0.774, "along_x_y_and_z_at_300_k_w_per_m_k": [0.787, 0.737, 0.796], "by_temperature_w_per_m_k": {"100 K": 0.433, "150 K": 0.575, "200 K": 0.67, "250 K": 0.732, "300 K": 0.774, "400 K": 0.822, "500 K": 0.848, "600 K": 0.863}}, "dielectric_response": {"method": "Perturbation theory in r²SCAN+rVV10 by our DFT code, on a shifted 2×2×2 mesh, with the ions' part from the harmonic modes at Γ. One soft mode can dominate that part in a cell.", "known_error": "These weren't themselves checked against measurements. In 356 oxide cells both constants were a median 2% above those of a method in VASP, whose static constant erred by about 25% against measured oxides. That one was 1.6 to 1.8 times too high for five of nine films with much La or Zr, and only 0.4 to 0.6 of the four highest measured constants, those of Nb₂O₅, SrTa₂O₆, LaLuO₃ and a bismuth borate.", "electronic_dielectric_constant": 4.32, "static_dielectric_constant": 29.1, "mean_born_charges_e": {"La": 4.13, "O": -2.63, "Zr": 4.84}}, "run_times": ["r²SCAN+rVV10 relaxation, perturbation theory with a field and Allen–Feldman sums in our DFT code (98 atoms): 670 s on 16 vCPUs (AMD EPYC)."]}